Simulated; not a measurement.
{"formula": "Ca3AuSn3Ge2", "space_group": "P-62m", "property": "plasma frequency and Fermi velocity", "method": {"name": "r²SCAN", "program": "The DFT code and BoltzTraP2 26.3.1", "known_error": "In our tests on 28 metals, its plasma frequencies missed the measured ones by 13% in the median and were mostly too high, most of all in the magnets Fe and FeSn, at 1.7 and 2.6 times the measured."}, "notes": ["BoltzTraP2 interpolated the bands from 209 irreducible k-points. The sums over the Fermi surface are at 300 K, without spin–orbit coupling. The plasma frequency is Drude's, unscreened. All electrons are taken to have one mean free path λ, which isn't calculated. Correlations that make electrons heavier are left out."], "values": {"plasma_frequency_eV": 4.52, "rms_fermi_velocity_1e5_m_per_s": 7.21, "resistivity_times_mean_free_path_1e-16_ohm_m2": 18.4, "lowest_plasma_frequency_eV": 4.07, "highest_plasma_frequency_eV": 4.73, "resistivity_times_mean_free_path_along_best_axis_1e-16_ohm_m2": 17.2, "resistivity_times_mean_free_path_along_worst_axis_1e-16_ohm_m2": 21.3}, "structure": {"cell": {"a": 7.598, "c": 4.433}, "sites": [["Ca", "3f", 0.4054, 0, 0], ["Au", "1a", 0, 0, 0], ["Sn", "3g", 0.7467, 0, 0.5], ["Ge", "2d", "1/3", "2/3", 0.5]], "relaxed_in": "r²SCAN", "starting_structure": "a calculated one from the Alexandria database"}, "ground_state": {"method": "r²SCAN", "program": "dft", "energy_above_hull_meV_per_atom": 69, "magnetic_order": "none"}, "notes_on_the_results": {"notes": ["The plasma frequency is 4.73 eV in the ab plane and 4.07 along c, with a root mean square of 4.52. On their own k-mesh, these sums have 0.37 states per eV and atom at the Fermi level.", "The resistivity times λ is 17.2 × 10⁻¹⁶ Ω m² in the ab plane and 21.3 along c, with a harmonic mean of 18.4."]}, "run_times": {"this_property": ["r²SCAN single point with band energies (9 atoms, 243 k-points, bands at 42 k-points): 27 s on 4 vCPUs (AMD EPYC).", "r²SCAN single point with band energies, 4 runs (9 atoms, 243 k-points): from 15 s (bands at 96 k-points) to 37 s (bands at 320 k-points) on 16 vCPUs (AMD EPYC), summing to 1.9 min.", "BoltzTraP2, band interpolation and Boltzmann transport, 3 runs (9 atoms, 5 bands): from 9 s (42 irreducible k-points) to 10 s (209 irreducible k-points) on 4 vCPUs (AMD EPYC), summing to 29 s.", "Together these used 34 vCPU-minutes."]}}